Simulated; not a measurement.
{"formula": "CeAl2", "space_group": "Fd-3m", "property": "magnetic moments under pressure", "method": {"name": "r²SCAN, from cells of slightly less and more volume with the shape and atoms relaxed, at 0 K", "program": "dft", "known_error": "In our tests of r²SCAN on three strongly magnetic metals, the net moment's fall with pressure was within 12% of the measured one in two of them, but three times too small in YFe₂, and in 29 crystals whose d ln m/d ln V was 1 or more, another meta-GGA found no magnetic order in half, and typically differed by a factor of two in the rest."}, "notes": ["The remaining notes are on the crystal's structure and ground state.", "r²SCAN leaves the 4f electron of trivalent Ce at the Fermi level, which can make an insulator a metal. A partly filled 4f shell has several states in r²SCAN, and a calculation can end in one that is up to 0.1 eV per atom above the lowest.", "r²SCAN can give a metal moments that are too large, or that the real one lacks, and can choose the wrong order."], "caution": "Some of these results are doubtful; see the notes after them.", "values": {"log_moment_slope_with_log_volume": 0.89, "hydrostatic_bulk_modulus_GPa": 64.5}, "measured": ["Measured: bulk modulus 69 GPa."], "structure": {"origin_choice": 2, "cell": {"a": 7.99}, "sites": [["Ce", "8a", 0.125, 0.125, 0.125], ["Al", "16d", 0.5, 0.5, 0.5]], "relaxed_in": "r²SCAN", "starting_structure": "a measured one from the Crystallography Open Database"}, "ground_state": {"method": "r²SCAN", "program": "dft", "energy_above_hull_meV_per_atom": 0, "magnetic_order": "ferromagnetic", "kind_of_order_is_decided_in_this_method": false}, "notes_on_the_results": {"notes": ["With 2% less and more volume (steps of 0.02 in ln V), and the shape and atoms relaxed, in the same magnetic order, the pressure changes by +1.33 and −1.25 GPa, which is a bulk modulus of 64.5 GPa.", "The integral of the spin density's size, which is 0.37 μB per atom, changes by −1.66% when squeezed and by +1.90% when stretched, so d ln m/d ln V is 0.89. The net moment changes by −0.014 and +0.017 μB per formula unit.", "Its elastic constants didn't settle whether the structure is mechanically stable, and these results are for it with its symmetry kept.", "The remaining notes are on the crystal's structure and ground state.", "The magnetic order is undecided, since an order that lay near or below parallel spins in rougher runs has no final run on this structure.", "A distortion to a lower symmetry strains the crystal by up to 0.6%, which is averaged out in the structure that is given."]}, "run_times": {"this_property": ["r²SCAN relaxation in a fixed cell, 6 runs (24 atoms, 200 k-points, spin-polarised): from 2.5 min (1 step) to 4.4 min (3 steps) on 16 vCPUs (AMD EPYC), summing to 22 min."]}}